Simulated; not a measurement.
{"formula": "AlCl5", "space_group": "Cm", "property": "refractive index and optical absorption", "method": {"name": "r²SCAN+rVV10 by independent particles, moved to HSE06's gap, without excitons, local fields, phonons or spin–orbit coupling", "program": "dft", "known_error": "In our tests on 54 crystals with direct gaps over 1.2 eV, it missed the refractive index measured below the gap by 3% on average, while Abbe numbers were about a quarter too high, and absorption near the edge was often only half the measured."}, "notes": ["Local fields would lower the index and the absorption most for light polarised perpendicular to its chains.", "The onsets share the error of HSE06's gap. In our tests on 150 semiconductors to which it gave 1 to 4 eV, HSE06 missed the measured gap by 0.3 eV on average, and was up to about 1 eV too narrow in ionic ones.", "Coordinates of k are in the reciprocal axes of the conventional cell.", "The remaining notes are on the crystal's structure and ground state.", "The gap of a halide in r²SCAN+rVV10 is typically 25 to 35% too narrow, by our tests."], "values": {"refractive_index_at_long_wavelengths": 1.69, "electronic_permittivity": 2.85, "refractive_index_at_589_nm": 1.71, "refractive_index_at_589_nm_by_polarisation": {"at 8° from a": 1.61, "along b": 1.65, "nearly perpendicular to the ab plane": 1.87}, "birefringence_at_long_wavelengths": 0.238, "birefringence_at_589_nm": 0.263, "abbe_number": 38, "onset_of_direct_absorption_at_1_per_μm_eV": 4.46, "onset_above_band_gap_eV": 1.18, "onset_of_direct_absorption_at_10_per_μm_eV": 5.46, "direct_absorption_at_589_nm_per_μm": 0, "efficiency_of_an_ideal_solar_cell_0.5_μm_thick_by_direct_absorption_percent": 0.2}, "structure": {"cell": {"a": 12.213, "b": 3.327, "c": 9.59, "beta": 123.11}, "sites": [["Al", "2a", 0, 0, 0], ["Cl", "2a", 0.0178, 0, 0.6158], ["Cl", "2a", 0.1737, 0, 1.0005], ["Cl", "2a", 0.3708, 0, 0.8114], ["Cl", "2a", 0.535, 0, 0.1894], ["Cl", "2a", 0.8793, 0, 0.3716]], "relaxed_in": "r²SCAN+rVV10", "starting_structure": "a calculated one from the Alexandria database"}, "ground_state": {"method": "r²SCAN+rVV10", "program": "dft", "energy_above_hull_meV_per_atom": 117, "magnetic_order": "none"}, "notes_on_the_results": {"notes": ["Every transition is moved up by 1.24 eV, which makes the least direct gap 3.32 eV, as in HSE06. The band gap in HSE06 is 3.28 eV, and without phonons nothing is absorbed between the two.", "The transition across r²SCAN+rVV10's least direct gap, at the zone-boundary point k = (0, 0, 0.5), is forbidden or nearly so: its Kane energy 2|p|²/m is under 0.01 eV. The first transition at that point whose mean Kane energy is 1 eV or more lies 2.21 eV higher.", "Direct absorption that is under 1 per μm, but can still matter in a thick piece, begins at the least direct gap of 3.32 eV.", "Some polarisation reaches 1 per μm at 4.38 eV, and at 5.69 eV all of them do, a spread of 1.31 eV. The first polarisation lies perpendicular to the ab plane and the last along b, 90° apart.", "Up to 10 eV, the mean ε₂, smoothed by 0.1 eV, has peaks of 1.8 at 5.6 eV, 0.57 at 7.1 eV, 1.7 at 8.7 eV and 6.2 at 9.7 eV."]}, "run_times": {"this_property": ["HSE06 single point with band energies (6 atoms, 81 k-points, bands at 5 k-points): 10 s on 16 vCPUs (Intel Xeon).", "r²SCAN+rVV10 single point with independent-particle optics (6 atoms, 108 k-points, 49 bands, k·p interpolation between the k-points): 44 s on 4 vCPUs (Intel Xeon).", "r²SCAN+rVV10 single point with independent-particle optics (6 atoms, 108 k-points, 1 k-point for the optics, 12 empty bands): 35 s on 4 vCPUs (Intel Xeon).", "Together these used 7.9 vCPU-minutes."]}}